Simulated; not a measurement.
{"formula": "TiPt", "space_group": "Cmcm", "property": "Bader charges", "method": {"name": "r²SCAN, with Bader's analysis of the density", "program": "our DFT code", "known_error": "In our tests on over 100 crystals, our DFT code's and VASP's mean charges of an element differed by 0.01 e in the median, and by about 0.3 e at most, in perchlorates, where our DFT code's match a calculation with all the electrons."}, "notes": ["A Bader charge is not an oxidation state: in a salt it's usually smaller, and in an alloy it also counts how the atoms share the space.", "Our own script averages the atoms' charges, and gives any maximum of the density on a bond between two like atoms of a non-metal or metalloid to those atoms.", "Electrons between the atoms, as in an electride, count as an atom's unless the density has a maximum there.", "The values leave out spin–orbit coupling."], "values": {"mean_charges_e": {"Ti": 1.58, "Pt": -1.58}, "mean_basin_volumes_Å3": {"Ti": 9.6, "Pt": 22.6}}, "structure": {"cell": {"a": 3.038, "b": 9.95, "c": 4.257}, "sites": [["Ti", "4c", 0, 0.1457, 0.25], ["Pt", "4c", 0, 0.4072, 0.25]], "relaxed_in": "r²SCAN", "starting_structure": "a calculated one from the Alexandria database"}, "ground_state": {"method": "r²SCAN", "program": "our DFT code", "energy_above_hull_meV_per_atom": 8, "magnetic_order": "none"}, "notes_on_the_results": {"notes": ["The remaining notes are on the crystal's structure and ground state.", "The crystal lies 8 meV per atom above another structure of this formula, one built by analogy in space group P2_1/m."]}, "run_times": {"this_property": ["Our DFT code, r²SCAN single point with Bader charges (4 atoms, 3,300 k-points): 32 s on 4 vCPUs (Intel Xeon)."]}}